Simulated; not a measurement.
{"formula": "Ni3S4", "space_group": "Fd-3m", "property": "a structure, formation energy and energy above competing phases from up to four learned potentials", "method": {"name": "a look by learned potentials, starting from the crystal as relaxed in r²SCAN", "program": "UPET 0.3.1; MACE 0.3.16; ASE 3.30", "run_in": "the learned potential PET-OMATPES", "as_run": ["Learned potentials relaxed the crystal again, with its symmetry kept, so the structure and all values here come from their relaxations and not from DFT's. They give no moments and no gap. This is PET-OMATPES's structure."], "in_general": "Up to four learned potentials, and not DFT, relax the crystal, its elements and its likeliest competing phases: PET-MAD 1.6 and PET-OMATPES, which learned r²SCAN, and PET-OMat and MACE-MPA-0, which learned PBE. The first that suits it gives the values. None has dispersion or tells magnetic orders apart. For nine in ten dense, nonmagnetic crystals, volume was within 1% of r²SCAN's, and energy above competing phases within 25 meV per atom. ASE relaxes each structure, and our own scripts compare their energies. A gas is taken as a solid, with a fixed correction to r²SCAN's gas in the potentials that learned that functional.", "caveats": ["The ground state's runs didn't search the filling of the open d or f shell, so a state of lower energy, perhaps with a gap, may have been missed."]}, "notes": ["potential | learned from | space group | volume (Å³ per atom) | formation energy (eV per atom) | height above the lowest mixture (meV per atom)", "Fixed settings of the potentials' relaxations of a crystal and its competing phases, unless a run says otherwise: BFGS moves the atoms and the cell together, in steps of up to 0.15 Å, until the forces are under 0.003 eV/Å or ten energies in a row lie within 0.04 meV per atom. It stops after 300 steps, or fewer in a cell of over 20 atoms, and has then settled only if its energy moved by under 2 meV per atom in the last fifth of those steps."], "caution": "Some of these results are doubtful; see the notes after them.", "values": {"volume_in_a_learned_potential_at_its_own_relaxed_structure_in_Å³_per_atom": 14.8, "formation_energy_in_a_learned_potential_at_its_own_relaxed_structures_in_eV_per_atom": -0.474, "energy_above_competing_phases_in_a_learned_potential_at_its_own_relaxed_structures_in_meV_per_atom": -55}, "structure": {"origin_choice": 2, "cell": {"a": 9.42}, "sites": [["Ni", "8a", 0.125, 0.125, 0.125], ["Ni", "16d", 0.5, 0.5, 0.5], ["S", "32e", 0.2582, 0.2582, 0.2582]], "relaxed_in": "r²SCAN", "starting_structure": "a measured one from the Crystallography Open Database"}, "notes_on_the_results": {"notes": ["Learned potentials relaxed the crystal again, with its symmetry kept, so the structure and all values here come from their relaxations and not from DFT's. They give no moments and no gap. This is PET-OMATPES's structure.", "Relaxed Ni₃S₄: space group Fd-3m, 14 atoms in the primitive cell, 14.80 Å³ per atom, 4.88 g/cm³", "{\"group\": \"Fd-3m\", \"origin\": 2, \"cell\": {\"a\": 9.394}, \"sites\": [[\"Ni\", \"8a\", 0.125, 0.125, 0.125], [\"Ni\", \"16d\", 0.5, 0.5, 0.5], [\"S\", \"32e\", 0.2582, 0.2582, 0.2582]]}", "Neighbours: Ni1 has 4 S at 2.17 Å [NiS₄ tetrahedron]. Ni2 has 6 S at 2.27 Å [NiS₆ octahedron, angles 86 to 94°]. S has 4 Ni (1 at 2.17 and 3 at 2.27 Å). The shortest Ni–Ni distance is 3.32 Å.", "PET-OMATPES | r²SCAN | Fd-3m | 14.80 | −0.474 | −55", "PET-OMat | PBE | Fd-3m | 14.97 | −0.375 | −57", "MACE-MPA-0 | PBE | Fd-3m | 15.18 | −0.373 | −38", "Each potential's energies are on its own scale. It relaxed the elements too, and the listed phases that were likeliest to compete: 6 compounds of other formulas. In PET-OMATPES the energy above these competing phases is −55 meV per atom, which is the height above the mixture.", "PET-MAD is left out, since it learned from calculations without spin. Given the above, the following numbers count as no result, and can be far off. PET-MAD gave a volume of 14.74 Å³ per atom, a formation energy of −0.549 eV per atom and a height of −68 meV per atom above the lowest mixture.", "In PET-OMATPES, the lowest mixture is 57% NiS (from Alexandria, space group P4_2/mnm) and 43% NiS₂ (from the Materials Project, space group Pa-3), by atoms. In PET-OMat and PET-MAD, it is 62% Ni₅S₈ (from Alexandria, space group F-43m) and 38% NiS (from Alexandria, space group P4_2/mnm), by atoms. In MACE-MPA-0, it is 86% NiS (from Alexandria, space group P4_2/mnm) and 14% elemental S (space group Fddd), by atoms.", "Relaxing the crystal took 5 steps in PET-OMATPES (from PET-OMat's result), 6 steps in PET-OMat and 5 steps in MACE-MPA-0."]}, "run_times": {"this_calculation": ["The learned potentials MACE-MPA-0, PET-MAD, PET-OMat and PET-OMATPES, relaxation in each, 11 runs: from 16 s (12 atoms) to 1.9 min (32 atoms) on 4 vCPUs, summing to 5.6 min."]}}